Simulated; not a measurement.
{"formula": "K2UO4", "space_group": "I4/mmm", "property": "point defect", "of": {"defect": "Ta on U's site"}, "method": {"name": "DD-RSH-CAM supercell at one k-point, with the atoms held where r²SCAN left them after a search in PBEsol, and corrected for its size", "program": "VASP 6.6.1, with our DFT code for the band gap and the permittivities, and pydefect 0.10.1 for the correction", "known_error": "Four deep acceptors' levels were 0.4 to 1.2 eV deeper than measured."}, "notes": ["Charges from +1 to −1 were calculated, in a supercell of 49 atoms whose images lie 9.5 Å apart. There, at one mean-value k-point, away from Γ, VASP relaxed twelve defect structures with PBEsol, and then, with r²SCAN, the best at each charge that the defect held. A relaxation stops, often at its first step in the second functional, once it is predicted to gain under 4 meV more in the first or 8 meV in the second, and that gain is counted. One that runs out of steps may have up to 50 meV left. The size correction (after Kumagai and Oba) uses a static permittivity of 6.1 to 14.8 by axis.", "Where Ta has a partly filled d or f shell, its levels are less sure, since its structures and spins come from semilocal functionals, and a hybrid too can misplace such a shell. Much of the conduction-band bottom lies on U, whose 5f levels r²SCAN misplaces, so the defect's levels are less sure than usual.", "This Ta has no valence electron left to give once the defect's charge is −1, so at +1 the further holes are on the host's atoms. Only the nearest neighbours are listed, so longer bonds may be left out.", "The remaining notes are on the crystal's structure and ground state.", "Where empty 5f levels set the gap, that in r²SCAN can be far narrower than a hybrid functional's, and we haven't tested it against measurement.", "With spin–orbit coupling a gap in r²SCAN is usually too narrow, so it needn't be nearer the real one than the gap without."], "caution": "Some of these results are doubtful; see the notes after them.", "values": {"host_band_gap_eV": 6.22, "stable_charges": [1, 0, -1], "transition_levels": [{"charges": "+1/0", "above_valence_band_eV": 2.61, "below_conduction_band_eV": 3.6}, {"charges": "0/-1", "above_valence_band_eV": 3.31, "below_conduction_band_eV": 2.9}]}, "structure": {"cell": {"a": 4.34, "c": 13.2}, "sites": [["K", "4e", 0, 0, 0.3491], ["U", "2a", 0, 0, 0], ["O", "4c", 0, 0.5, 0], ["O", "4e", 0, 0, 0.146]], "relaxed_in": "r²SCAN", "starting_structure": "a measured one from the Crystallography Open Database"}, "ground_state": {"method": "r²SCAN", "program": "our DFT code", "energy_above_hull_meV_per_atom": 0, "magnetic_order": "none"}, "notes_on_the_results": {"notes": ["VASP then ran DD-RSH-CAM on four of the defect's structures and on the perfect cell, with the atoms held. Those are the states that were stable in r²SCAN or might become so, with any other spin that lay lowest in PBEsol but that neither of the two could hold, and the hybrid hasn't tested any other charge. The valence-band top is the perfect cell's highest level, moved by r²SCAN's step from its k-point to the true top, and the gap of 6.2 eV is DD-RSH-CAM's by our DFT code. These values leave out spin–orbit coupling, which narrows the ground state's gap by 0.57 eV. DD-RSH-CAM's share of exact exchange falls from 100% at short range to 28% at long range, which is the inverse of the crystal's electronic permittivity, and is half way between at 0.4 Å. Where a band edge is made of f levels, DD-RSH-CAM's gap can be far too wide. In our tests of CeO₂ and ThO₂, whose f shells are empty, it is 5.0 and 7.3 eV, where HSE06 gives 3.6 and 6.1.", "As the Fermi level rises through the gap, the defect's charge goes from +1 to 0, then −1. (+1/0) lies 2.61 eV above the valence-band top and 3.60 eV below the conduction-band bottom. (0/−1) lies 3.31 eV above the valence-band top and 2.90 eV below the conduction-band bottom.", "Counting from the valence-band top, the study from r²SCAN's energies, in HSE06's gap of 3.9 eV, has (+1/0) unsettled at 1.18 eV; (0/−1) at 1.55 eV. That puts (0/−1) 2.37 eV below HSE06's conduction-band bottom. That study's energy at a charge of 0 isn't plain r²SCAN's, whose self-interaction tends to spread a carrier. The trapped hole's energy is taken from its orbital, as calculated in the same structure without that carrier.", "At a charge of −1, it has 6 O at 1.94 to 2.08 Å, where U had 6 O at 1.93 to 2.17 Å. At a charge of 0, with one unpaired electron and 85% of the atoms' spin on one O, it has 6 O at 1.85 to 2.15 Å, where U had 6 O at 1.93 to 2.17 Å. At a charge of +1, it has 6 O at 1.83 to 2.18 Å, where U had 6 O at 1.93 to 2.17 Å, and one O atom has moved 1.2 Å off its site, and two O have formed a bond of 1.51 Å.", "At a charge of 0, DD-RSH-CAM leaves a force of 2.1 eV/Å, net of any in the perfect cell, on an atom, so that state might gain up to some tenths of an eV by relaxing. With self-interaction taken out, the study in r²SCAN traps a hole 1.55 eV from the valence-band top, at a charge of 0. Methods can differ by half an eV or more on such a carrier, even on one structure."]}, "run_times": {"this_property": ["Our DFT code, r²SCAN DFPT permittivity and Born charges with their ground state (7 atoms, 147 k-points, 256-point k-mesh for the field's response in a reduced basis, 576-point k-mesh for the sum of the electric susceptibility): 3.3 min on 4 vCPUs (AMD EPYC).", "Our DFT code, RPA@r²SCAN dielectric matrix at one q-point with its ground state (7 atoms, 9 k-points, 1,116 empty bands, 150 eV screening cutoff): 9 s on 16 vCPUs (AMD EPYC).", "Our DFT code, DD-RSH-CAM single point (7 atoms, 72 k-points): 16 s on 16 vCPUs (AMD EPYC).", "Our DFT code, r²SCAN single point (7 atoms, 72 k-points): 5 s on 4 vCPUs (AMD EPYC).", "Our DFT code, HSE06 single point (7 atoms, 72 k-points): 16 s on 16 vCPUs (AMD EPYC).", "Our DFT code, r²SCAN single point with band energies (7 atoms, 147 k-points, bands at 4 k-points): 8 s on 4 vCPUs (AMD EPYC).", "Our DFT code, r²SCAN DFPT Γ-point phonons, permittivity and Born charges with their ground state (7 atoms, 147 k-points, 256-point k-mesh for the field's response in a reduced basis, 576-point k-mesh for the sum of the electric susceptibility): 1.9 min on 16 vCPUs (AMD EPYC).", "pydefect, finite-size charge corrections, 21 runs: 2 to 3 s each on 4 vCPUs, summing to 47 s.", "Its runs, timed or not, include those on the perfect crystal, and the semilocal search for the defect's structures."]}}